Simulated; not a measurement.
{"formula": "AuInCr4S8", "space_group": "F-43m", "property": "band gap", "method": {"name": "HSE06, without phonons or spin–orbit coupling, but for the values that name the coupling", "program": "dft", "known_error": "In our tests on 44 magnetic insulators of 3d metals, HSE06 missed the measured gap, mostly an edge of absorption, by 0.7 eV on average, and was usually too wide."}, "notes": ["HSE06 can open a false gap in a magnetic chalcogenide, pnictide or intermetallic compound of V, Cr, Fe, Co or Ni that is really a metal, or make a real gap far too wide: in one of our tests three times the measured one.", "That is with the moments along c, and is only an estimate, since a magnet's band edges may be other states in the two methods.", "The remaining notes are on the crystal's structure and ground state.", "r²SCAN can choose the wrong magnetic order, or give one to a crystal that really has none."], "caution": "The crystal's structure or ground state is in some doubt; see the notes after the results.", "values": {"band_gap_eV": 0.95, "gap_type": "direct", "valence_top_at": "Γ", "conduction_bottom_at": "Γ", "least_direct_gap_eV": 0.95, "band_gap_with_spin_orbit_eV": 0.91}, "structure": {"cell": {"a": 10.216}, "sites": [["Au", "4a", 0, 0, 0], ["In", "4c", 0.25, 0.25, 0.25], ["Cr", "16e", 0.6288, 0.6288, 0.6288], ["S", "16e", 0.3891, 0.3891, 0.3891], ["S", "16e", 0.8614, 0.8614, 0.8614]], "relaxed_in": "r²SCAN", "starting_structure": "a guess, made by putting other elements into another crystal's structure, and relaxing or resizing it with learned potentials"}, "ground_state": {"method": "r²SCAN", "program": "dft", "energy_above_hull_meV_per_atom": 0, "band_gap_eV": 0.38, "band_gap_with_spin_orbit_eV": 0.33, "magnetic_order": "ferromagnetic"}, "notes_on_the_results": {"notes": ["Both edges belong to the minority spin.", "The gap with spin–orbit coupling is HSE06's, less the 0.04 eV that the coupling takes from the gap in r²SCAN on this structure.", "The coupling changes the ground state's gap, and its direct gaps on average, by so little that the bands are taken not to be inverted by it.", "The remaining notes are on the crystal's structure and ground state.", "The gap depends on the magnetic order: on the k-points of the final runs in r²SCAN, an order with opposed spins at +5.5 meV per Cr has a gap about 0.8 eV wider than the given order's."]}, "run_times": {"this_property": ["HSE06 single point with band energies (14 atoms, 3×3×3 k-mesh, bands at 3 k-points, spin-polarised): 59 s on 16 vCPUs (AMD EPYC).", "PBEsol+U single point (14 atoms, 2×2×2 k-mesh, spin-polarised): 7 s on 4 vCPUs (AMD EPYC).", "HSE06 single point (14 atoms, 3×3×3 k-mesh, spin-polarised): 41 s on 16 vCPUs (AMD EPYC).", "Together these used 27 vCPU-minutes."]}}